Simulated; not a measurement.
{"formula": "Sc12Co6Ag", "space_group": "Im-3", "property": "Bader charges", "method": {"name": "r²SCAN, with Bader's analysis of the density", "program": "our DFT code", "known_error": "In our tests on over 100 crystals, our DFT code's and VASP's mean charges of an element differed by 0.01 e in the median, and by about 0.3 e at most, in perchlorates, where our DFT code's match a calculation with all the electrons."}, "notes": ["A Bader charge is not an oxidation state: in a salt it's usually smaller, and in an alloy it also counts how the atoms share the space.", "Our own script averages the atoms' charges, and gives any maximum of the density on a bond between two like atoms of a non-metal or metalloid to those atoms.", "Electrons between the atoms, as in an electride, count as an atom's unless the density has a maximum there.", "The remaining notes are on the crystal's structure and ground state.", "r²SCAN puts the magnetic metals Cr, Fe and Co too low in energy beside many of their compounds, so one that has been made can seem unstable, most of all where that element is among its competing phases.", "r²SCAN can give a metal moments that are too large, or that the real one lacks, and can choose the wrong order."], "caution": "Some of these results are doubtful; see the notes after them.", "values": {"mean_charges_e": {"Sc": null, "Co": -1.88, "Ag": -2.33}, "mean_basin_volumes_Å3": {"Sc": 13.9, "Co": 23.8, "Ag": 37.6}, "electrons_outside_the_atoms_per_formula_unit": null}, "structure": {"cell": {"a": 8.955}, "sites": [["Sc", "24g", 0, 0.196, 0.2959], ["Co", "12e", 0.1193, 0, 0.5], ["Ag", "2a", 0, 0, 0]], "relaxed_in": "r²SCAN", "starting_structure": "a calculated one from the Alexandria database"}, "ground_state": {"method": "r²SCAN", "program": "our DFT code", "energy_above_hull_meV_per_atom": 72, "magnetic_order": "ferrimagnetic"}, "notes_on_the_results": {"notes": ["The density has maxima away from the nuclei, whose 1.30 electrons per formula unit belong to no atom.", "Some are so faint that a small change of the density could remove them. Sc has +1.24 e with them and about +1.14 without, so its charge is not settled.", "The basins leave out 3% of the cell, where the density is under 0.001 electrons per bohr³ or belongs to no atom."]}, "run_times": {"this_property": ["Our DFT code, r²SCAN single point with Bader charges (19 atoms, 256 k-points, spin-polarised): 82 s on 16 vCPUs (Intel Xeon)."]}}